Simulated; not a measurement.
{"formula": "Ni4Cu", "space_group": "I4/m", "property": "magnetic moments under pressure", "method": {"name": "r²SCAN, from cells of slightly less and more volume with the shape and atoms relaxed, at 0 K", "program": "dft", "known_error": "In our tests of r²SCAN on three strongly magnetic metals, the net moment's fall with pressure was within 12% of the measured one in two of them, but three times too small in YFe₂, and in 29 crystals whose d ln m/d ln V was 1 or more, another meta-GGA found no magnetic order in half, and typically differed by a factor of two in the rest."}, "notes": ["The remaining notes are on the crystal's structure and ground state.", "r²SCAN can give a metal moments that are too large, or that the real one lacks, and can choose the wrong order."], "values": {"log_moment_slope_with_log_volume": 0.91, "hydrostatic_bulk_modulus_GPa": 206}, "structure": {"cell": {"a": 5.523, "c": 3.501}, "sites": [["Ni", "8h", 0.1978, 0.4005, 0], ["Cu", "2a", 0, 0, 0]], "relaxed_in": "r²SCAN", "starting_structure": "a calculated one from the Alexandria database"}, "ground_state": {"method": "r²SCAN", "program": "dft", "energy_above_hull_meV_per_atom": 35, "magnetic_order": "ferromagnetic"}, "notes_on_the_results": {"notes": ["With 2% less and more volume (steps of 0.02 in ln V), and the shape and atoms relaxed, in the same magnetic order, the pressure changes by +4.33 and −3.92 GPa, which is a bulk modulus of 206 GPa. Each 1% of volume changes a by 0.34% and c by 0.33%.", "The integral of the spin density's size, which is 0.66 μB per atom, changes by −1.82% when squeezed and by +1.81% when stretched, so d ln m/d ln V is 0.91. The net moment changes by −0.039 and +0.038 μB per formula unit."]}, "run_times": {"this_property": ["r²SCAN relaxation in a fixed cell, 5 runs (5 atoms, 2,048 k-points, spin-polarised): from 13 s (2 steps) to 22 s (3 steps) on 16 vCPUs (AMD EPYC), summing to 85 s."]}}